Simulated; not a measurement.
{"formula": "MgCd4S5", "space_group": "I-4", "property": "point defect", "of": {"defect": "Li on Mg's site"}, "method": {"name": "DD-RSH-CAM supercell at one k-point, with the atoms held where r²SCAN+rVV10 left them after a search in PBEsol, and corrected for its size", "program": "VASP 6.6.1, with our DFT code for the band gap and the permittivities, and pydefect 0.10.1 for the correction", "known_error": "Four deep acceptors' levels were 0.4 to 1.2 eV deeper than measured."}, "notes": ["Charges from +1 to −1 were calculated, in a supercell of 50 atoms whose images lie 10.9 Å apart. There, at one mean-value k-point, away from Γ, VASP relaxed ten defect structures with PBEsol, and then, with r²SCAN+rVV10, the best at each charge that the defect held. A relaxation stops, often at its first step in the second functional, once it is predicted to gain under 4 meV more in the first or 8 meV in the second, and that gain is counted. One that runs out of steps may have up to 50 meV left. The size correction (after Kumagai and Oba) uses a static permittivity of 8.2.", "This Li has no valence electron left to give once the defect's charge is −1, so at +1 the further holes are on the host's atoms. Only the nearest neighbours are listed, so longer bonds may be left out.", "The remaining notes are on the crystal's structure and ground state.", "The gap in r²SCAN+rVV10 is typically 20 to 30% too narrow, by our tests."], "structure": {"cell": {"a": 9.181, "c": 5.81}, "sites": [["Mg", "2a", 0, 0, 0], ["Cd", "8g", 0.1005, 0.2981, 0.5008], ["S", "2c", 0, 0.5, 0.25], ["S", "8g", 0.0966, 0.8053, 0.7585]], "relaxed_in": "r²SCAN+rVV10", "starting_structure": "a calculated one, made by putting other elements into a structure from the Materials Project or the Crystallography Open Database and relaxing it with the learned potential PET-OMat"}, "values": {"host_band_gap_eV": 3.26, "stable_charges": [1, -1], "transition_levels": [{"charges": "+1/-1", "above_valence_band_eV": 1.02, "below_conduction_band_eV": 2.24}]}, "ground_state": {"method": "r²SCAN+rVV10", "program": "our DFT code", "energy_above_hull_meV_per_atom": 14, "magnetic_order": "none"}, "notes_on_the_results": {"notes": ["VASP then ran DD-RSH-CAM on three of the defect's structures and on the perfect cell, with the atoms held. Those are the states that were stable in r²SCAN or might become so, and the hybrid hasn't tested any other charge. The valence-band top is the perfect cell's highest level, moved by r²SCAN's step from its k-point to the true top, and the gap of 3.3 eV is DD-RSH-CAM's by our DFT code. DD-RSH-CAM's share of exact exchange falls from 100% at short range to 20% at long range, which is the inverse of the crystal's electronic permittivity, and is half way between at 0.4 Å.", "As the Fermi level rises through the gap, the defect's charge goes from +1 to −1. (+1/−1) lies 1.02 eV above the valence-band top and 2.24 eV below the conduction-band bottom. It takes more than one electron at once (negative U), and there the charge 0 lies 0.46 eV higher.", "Counting from the valence-band top, the study from r²SCAN+rVV10's energies, in HSE06's gap of 2.6 eV, has (+1/0) at 0.38 eV; (0/−1) at 0.45 eV. That puts (+1/0) 2.21 eV and (0/−1) 2.14 eV below HSE06's conduction-band bottom. That study's energy at a charge of 0 isn't plain r²SCAN's, whose self-interaction tends to spread a carrier. The trapped hole's energy is taken from its orbital, as calculated in the same structure without that carrier.", "At a charge of −1, it has 4 S at 2.40 Å, where Mg had 4 S at 2.44 Å. At a charge of +1, it has 4 S at 2.28 to 2.41 Å, where Mg had 4 S at 2.44 Å, and lies 0.4 Å off the site, and 2 S atoms have moved 1.0 Å off their sites, and two S have formed a bond of 2.10 Å.", "With self-interaction taken out, the study in r²SCAN traps a hole 0.45 eV from the valence-band top, at a charge of 0. Methods can differ by half an eV or more on such a carrier, even on one structure."]}, "run_times": {"this_property": ["Our DFT code, r²SCAN DFPT permittivity and Born charges with their ground state (10 atoms, 81 k-points, further k-points of its own for the field's response): 35 s on 16 vCPUs (AMD EPYC).", "Our DFT code, RPA@r²SCAN dielectric matrix at one q-point with its ground state (10 atoms, 3 k-points, 1,021 empty bands, 150 eV screening cutoff): 25 s on 16 vCPUs (AMD EPYC).", "Our DFT code, DD-RSH-CAM single point (10 atoms, 45 k-points): 57 s on 16 vCPUs (AMD EPYC).", "Our DFT code, r²SCAN single point, 2 runs (10 atoms): 8 s (45 k-points) and 16 s (160 k-points) on 4 vCPUs (AMD EPYC).", "Our DFT code, r²SCAN single point with band energies, 2 runs (10 atoms, 45 k-points): 8 s (bands at 3 k-points) and 15 s (bands at 42 k-points) on 4 vCPUs (AMD EPYC).", "Our DFT code, HSE06 single point (10 atoms, 45 k-points): 36 s on 16 vCPUs (AMD EPYC).", "Our DFT code, r²SCAN single point with band energies (10 atoms, 5×5×5 k-mesh, bands at 4 k-points): 12 s on 4 vCPUs (AMD EPYC).", "Our DFT code, r²SCAN DFPT Γ-point phonons, permittivity and Born charges with their ground state (10 atoms, 81 k-points, further k-points of its own for the field's response): 50 s on 16 vCPUs (AMD EPYC).", "pydefect, finite-size charge corrections, 15 runs: 2 to 3 s each on 4 vCPUs, summing to 39 s.", "Its runs, timed or not, include those on the perfect crystal, and the semilocal search for the defect's structures."]}}